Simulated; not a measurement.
{"formula": "FeTi3S6", "space_group": "P-31c", "property": "relaxed structure and formation energy", "method": {"name": "r²SCAN", "program": "dft", "known_error": "On magnetic metals in our tests, it missed measured formation enthalpies by 0.08 eV per atom and volumes by 2% on average. Its competing phases and elements may have used any of our builds. Put on one zero, their energies agreed within 0.13 meV per atom in nine of ten, but about one magnetic run in fifty ended in another state."}, "notes": ["A learned potential took the relaxation's first steps, and DFT finished it. No distortion of lower symmetry was looked for, except any that an order of spins or orbitals brings, so the crystal may be unstable against one.", "The hull is built from a list of measured and predicted phases of these elements, in the same method. Most of those were relaxed by a learned potential and then loosely by DFT, which in a few left the potential's cell as it was.", "In our tests the cohesive energies of 22 transition metals missed by 0.4 eV per atom on average, and a compound carries its elements' errors in proportion.", "A label such as Ti1 counts that element's sites, in the structure's order.", "A real form can lie above another if it is made at high pressure or temperature. DFT can also misrank two forms, as r²SCAN puts rutile above anatase, and hcp Co above bcc.", "r²SCAN can give a metal moments that are too large, or that the real one lacks, and can choose the wrong order."], "caution": "Some of these results are doubtful; see the notes after them.", "structure": {"cell": {"a": 6.029, "c": 11.458}, "sites": [["Fe", "2b", 0, 0, 0], ["Ti", "2c", "1/3", "2/3", 0.25], ["Ti", "4f", "1/3", "2/3", 0.4986], ["S", "12i", 0.0051, 0.3383, 0.1235]], "relaxed_in": "r²SCAN", "before_relaxation": {"source": "a calculated one from the Materials Project", "space_group": "P-31c", "cell": {"a": 5.936, "c": 11.594}, "sites": [["Fe", "2b", 0, 0, 0], ["Ti", "2c", "1/3", "2/3", 0.25], ["Ti", "4f", "1/3", "2/3", 0.5009], ["S", "12i", 0.0021, 0.3339, 0.1245]]}}, "values": {"formation_energy_eV_per_atom": -1.345, "energy_above_hull_meV_per_atom": 52, "cohesive_energy_eV_per_atom": 4.99, "band_gap_eV": 0.0, "states_at_fermi_level_per_eV_per_atom": 0.12, "unenhanced_sommerfeld_coefficient_mJ_per_K2_per_mol_of_atoms": 0.28, "density_g_per_cm3": 3.61, "volume_Å3_per_atom": 18.03, "magnetic_order": "antiferromagnetic", "kind_of_order_is_decided_in_this_method": true, "net_moment_μB_per_formula_unit": 0.0, "dimensions_of_bonding": 3, "is_polar": false, "nearest_neighbours_Å": {"Ti–S": 2.42, "Fe–S": 2.47}, "neighbours": {"Fe": "6 S at 2.47 Å [FeS₆ octahedron]", "Ti1": "6 S at 2.45 Å and 2 Ti at 2.85 Å [TiS₆ octahedron]", "Ti2": "6 S (3 at 2.42 and 3 at 2.48 Å) and 1 Ti at 2.85 Å [TiS₆ octahedron]", "S": "3 Ti (1 at 2.42, 1 at 2.45 and 1 at 2.48 Å) and 1 Fe at 2.47 Å"}, "shortest_distances_of_other_pairs_Å": {"Fe–Ti": 3.48}, "lowest_mixture_of_other_formulas": [{"formula": "FeTi4S8", "space_group": "C2/m", "share_of_atoms": 0.65, "formation_energy_eV_per_atom": -1.423, "structure_is_from": "the Materials Project"}, {"formula": "Ti2S3", "space_group": "Cc", "share_of_atoms": 0.25, "formation_energy_eV_per_atom": -1.641, "structure_is_by_analogy": true}, {"formula": "FeS", "space_group": "P4/nmm", "share_of_atoms": 0.1, "formation_energy_eV_per_atom": -0.55, "structure_is_from": "the Materials Project"}], "energy_above_that_mixture_meV_per_atom": 45}, "measured": ["Measured on Fe0.3333TiS2 (alloy): Sommerfeld coefficient 9 mJ/(K²·mol of atoms).", "Measured on FeTi3S6 (phase not stated): saturation moment per atom 0.21 μB (saturation moment, per intercalated metal atom)."], "notes_on_the_results": {"notes": ["The states at the Fermi level are averaged over about 0.1 eV. Its bands overlap so little that this average may be what gives it most of them, so they and the Sommerfeld coefficient are only rough.", "Through its 6 S, Fe shares edges with 6 Ti, and corners with 6 Ti. Through its 6 S, Ti1 shares faces with 2 Ti, and corners with 6 Fe and 6 Ti (Ti–S–Ti 133°). Through its 6 S, Ti2 shares a face with 1 Ti, edges with 3 Fe and 3 Ti, and corners with 3 Ti (Ti–S–Ti 133°).", "The formation energy is relative to ferromagnetic bcc Fe, ω-Ti (lower in r²SCAN than its usual form) and orthorhombic S₈.", "The crystal lies 52 meV per atom above another structure of this formula, one from the Materials Project in space group R-3. That structure has a formation energy of −1.397 eV per atom and 17.6 Å³ per atom, and is listed with 10 atoms in its primitive cell. On its own mesh of k-points, that structure's gap is zero in r²SCAN (a full calculation may find another magnetic order, and a gap that differs by about 1 eV).", "The relaxed crystal is itself among the listed phases, one from the Materials Project, and the Materials Project or the COD lists a sample in its space group.", "A distortion to a lower symmetry strains the crystal by up to 0.7% and shifts atoms by up to 0.07 Å, which is averaged out in the structure that is given. Before that averaging, Fe has 6 S (2 at 2.44, 2 at 2.48 and 2 at 2.49 Å).", "Any gap is under 0.05 eV, as the valence and conduction bands touch or nearly do.", "Its bands, in r²SCAN, touch or overlap only slightly, and that functional can close a real gap."]}, "run_times": {"relaxation_and_ground_state": ["r²SCAN single point, 2 runs (20 atoms, spin-polarised): 15 s (32 k-points) and 15 s (75 k-points, light settings) on 4 vCPUs (AMD EPYC).", "r²SCAN single point, 19 runs: from 8 s (20 atoms, 196 k-points, light settings) to 2.5 min (40 atoms, 96 k-points, spin-polarised, light settings) on 16 vCPUs, summing to 17 min.", "r²SCAN relaxation, 5 runs (spin-polarised): from 24 s (20 atoms, 144 k-points, 5 steps) to 3.4 min (40 atoms, 54 k-points, 11 steps) on 16 vCPUs (AMD EPYC), summing to 8.3 min.", "r²SCAN single point with band energies, 2 runs (20 atoms, 256 k-points, spin-polarised): 62 s (bands at 51 k-points) and 89 s (bands at 368 k-points) on 16 vCPUs (AMD EPYC).", "Together these used 7.4 vCPU-hours."]}}